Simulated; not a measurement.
{"formula": "KSr2SbBr8", "space_group": "P2/m", "property": "Bader charges", "method": {"name": "r²SCAN+rVV10, with Bader's analysis of the density", "program": "our DFT code", "known_error": "In our tests on over 100 crystals, our DFT code's and VASP's mean charges of an element differed by 0.01 e in the median, and by about 0.3 e at most, in perchlorates, where our DFT code's match a calculation with all the electrons."}, "notes": ["Sites are numbered by element in the order of the structure's list, and are given only where an element's atoms differ by 0.05 e or more.", "A Bader charge is not an oxidation state: in a salt it's usually smaller, and in an alloy it also counts how the atoms share the space.", "Our own script averages the atoms' charges, and gives any maximum of the density on a bond between two like atoms of a non-metal or metalloid to those atoms.", "The values leave out spin–orbit coupling.", "The remaining notes are on the crystal's structure and ground state.", "The gap of a halide in r²SCAN+rVV10 is typically 25 to 35% too narrow, by our tests.", "With spin–orbit coupling a gap in r²SCAN+rVV10 is usually too narrow, so it needn't be nearer the real one than the gap without."], "values": {"mean_charges_e": {"K": 0.84, "Sr": 1.6, "Sb": 1.48, "Br": -0.69}, "charges_of_unlike_sites_e": {"Br1": -0.8, "Br2": -0.67, "Br3": -0.65}, "mean_basin_volumes_Å3": {"K": 21.4, "Sr": 20.0, "Sb": 20.5, "Br": 42.8}}, "structure": {"cell": {"a": 6.751, "b": 9.226, "c": 6.986, "beta": 90.24}, "sites": [["K", "1a", 0, 0, 0], ["Sr", "2l", 0.5, 0.249, 0.5], ["Sb", "1b", 0, 0.5, 0], ["Br", "2m", 0.2538, 0, 0.3701], ["Br", "2n", 0.2356, 0.5, 0.3419], ["Br", "4o", 0.2458, 0.2814, 0.8584]], "relaxed_in": "r²SCAN+rVV10", "starting_structure": "a calculated one from the Alexandria database"}, "ground_state": {"method": "r²SCAN+rVV10", "program": "our DFT code", "energy_above_hull_meV_per_atom": 76, "magnetic_order": "none"}, "notes_on_the_results": {"notes": ["The basins leave out 2% of the cell, where the density is under 0.001 electrons per bohr³."]}, "run_times": {"this_property": ["Our DFT code, r²SCAN+rVV10 single point with Bader charges (12 atoms, 96 k-points): 12 s on 16 vCPUs (Intel Xeon)."]}}